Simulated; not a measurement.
{"step": "Mo(NH2)I* + H* → Mo(NH2)* + HI*", "face": "β-Mo₂N(001)", "about": "Part of a network of reactions for the thermal atomic layer deposition of Mo2N on itself. The slab was cut from the crystal at rev-vdW-DF2's lattice (a = 4.244, c = 7.987 Å), and is 10.3 Å thick, with its lowest 67% of atoms held and Mo and N outermost. In rev-vdW-DF2 it had the lowest surface energy of 12 endings with the film's own formula, of 8 low-index faces that aren't polar, each in its smallest cell. In rev-vdW-DF2's tests of this slab with Cl, CO and an adatom, a finer k-mesh than the energies' moved an energy of adsorption by up to 0.03 eV (1.3%), a wider cell (where the site was the same) by 0.01 eV (0.4%), and more held layers by 0.01 eV (0.6%), where the percentages are of those energies' mean size. In rev-vdW-DF2 3.5% of the bulk crystal's phonon modes are imaginary, down to 125i cm⁻¹, so it may distort, though this slab didn't. By that functional's static energies this ending would take up more N wherever the film is stable, so a lone fragment here binds to a face that would probably be partly covered. Vibrations are taken on a rigid slab, so by the reduced mass the stretch of a bond to one of its N, other than H's, can be a quarter or more too low. The film is taken to be this form of the crystal, though it may grow in another, or be amorphous.", "method": "Plane-wave PAW DFT in our DFT code. rev-vdW-DF2 made the structures and vibrations, from starts that learned potentials proposed, and r²SCAN+rVV10, optB88-vdW and RPBE are single points on those structures. optB88-vdW is close kin to rev-vdW-DF2, so their agreement shows little, and RPBE has no dispersion, so it binds large fragments too weakly. A star marks what is adsorbed. Each fragment is alone in its cell on a clean face, where a film that grows is crowded and rough. Energies are electronic, with no zero-point energy unless they say so. The slab is Mo72N36, with its lowest 72 atoms held, in a cell of 1.08 nm² by 25 Å, with a dipole correction. Its k-mesh is 2×2 shifted for structures and 3×3 shifted for energies, which are extrapolated from a Gaussian smearing of 0.2 eV. Each energy had a search for lower electronic states. rev-vdW-DF2's also tested for a magnet, and the other methods have spin only where it found one. Wavenumbers are with the slab held still, so by the reduced mass the stretch of a bond to one of its atoms is too low, by up to about half where that atom is much the lighter. Reactants and products are each at their lowest found, and apart, from runs that aren't among those timed here. Atoms count as bonded within 1.22 times the sum of their covalent radii plus 0.1 Å, and hollows of different stacking aren't told apart.", "search": "The learned potential PET-MAD began 36 scans and 80 guesses with the bonds half made, and refined the lowest. DFT tried 1 of the lowest paths, and a lower one may exist. Moves between sites and conformers are taken to be faster than the step. One calculator jumped between all these structures, which is the likely cause of any warning on its trajectory's energy.", "known_errors": ["Against 15 barriers of small molecules on Ru, Rh, Ir and NiAl, derived from measurements (three are those of functionals that match molecular beams, one of them RPBE), the mean absolute error was 0.41 eV (46% of the mean size) in rev-vdW-DF2, 0.50 (55%) in r²SCAN+rVV10, 0.35 (39%) in optB88-vdW and 0.16 (18%) in RPBE. On average rev-vdW-DF2 put the 7 from the gas 0.56 eV (77%) too low, the 5 splittings on the surface 0.29 eV (31%) too low and the 3 recombinations 0.28 eV (22%) too high. In rev-vdW-DF2, 29 differences between them of over 0.2 eV (0.87 on average) were 58% off, and 86% had the right sign. So rev-vdW-DF2 missed our pass mark (0.2 eV and 25%, with differences under 50% off and 85% right in sign). RPBE met it. Trends between faces are barely tested. No measured case had a halogen, a precursor or a large ligand, or was on Mo or a silicide.", "In all 26 whole reactions that were checked against tabulated enthalpies (of metal halides, carbonyls and RuO₄), all four methods put the way from the gaseous precursor to the film too far uphill, by a mean 1.6 to 1.9 eV a molecule (47% to 57% of the mean size). Their spread doesn't show this error, and how it's shared among the steps is unknown.", "A random 162 steps were searched again on PET-MAD alone, about three times as hard and from another seed. In rev-vdW-DF2 its top was over 0.1 eV lower (about 14% of a typical barrier) in 24, and that much higher in 11. Only 10 of the lower ones were converged saddles that lead to the products, and those were at most 0.5 eV lower.", "As a test of the program alone, VASP made r²SCAN+rVV10 single points on the same structures for 1099 steps of smaller fragments without spin. Its barriers differed from our DFT code's by a mean 0.004 eV (0.6% of their mean size), and by at most 0.03."], "outcome": "On the lowest proposed path DFT found no saddle, and its products relaxed straight back to the reactants. The path may rise further, so the barrier is a lower bound for it. The top is no stationary point: DFT relaxed it with its reacting coordinates held where PET-MAD's path was highest, and with springs on any other bond within the adsorbate that was about to part.", "top_above_the_reactants_eV": {"optB88-vdW": 3.31, "RPBE": 3.21}, "reaction_energy_eV": {"rev-vdW-DF2": 2.48, "r²SCAN+rVV10": 2.63, "optB88-vdW": 2.53, "RPBE": 2.57, "range": "0.15 eV, 6% of their mean size (0.15 eV without RPBE)", "signs": "agree"}, "rates": {"about": "By transition-state theory, at kT/h over the highest in free energy of the top and the two sides, with no tunnelling, diffusion or count of equivalent paths. Where two fragments meet, a constant is per site, and is to be multiplied by both coverages. The adsorbate's atoms vibrate harmonically on a rigid slab, with imaginary modes and those under 50 cm⁻¹ raised to that, which understates the entropy of what is loosely bound.", "°C": [200, 300, 400], "forward": {"rev-vdW-DF2_zero_point_change_to_the_top_eV": 0.03, "rev-vdW-DF2_prefactor_over_the_top_at_300_°C_per_s": "1.9e+12", "log10_rate_constant_per_s": {"rev-vdW-DF2": [-24.2, -17.8, -13.3], "r²SCAN+rVV10": [-24.2, -17.8, -13.4], "optB88-vdW": [-23.3, -17.1, -12.7], "RPBE": [-22.2, -16.2, -12.0], "range": [2.0, 1.6, 1.4], "range_without_RPBE": [0.9, 0.7, 0.7]}}, "backward": {"rev-vdW-DF2_zero_point_change_to_the_top_eV": 0.03, "rev-vdW-DF2_prefactor_over_the_top_at_300_°C_per_s": "5.6e+11", "log10_rate_constant_per_s": {"rev-vdW-DF2": [1.7, 3.5, 4.7], "r²SCAN+rVV10": [3.3, 4.7, 5.8], "optB88-vdW": [3.1, 4.6, 5.6], "RPBE": [4.7, 5.9, 6.7], "range": [3.0, 2.4, 2.0], "range_without_RPBE": [1.6, 1.2, 1.1]}}}, "in_rev-vdW-DF2": {"apart": {"Mo(NH2)I*": "Mo to 4 Mo; I to 1 Mo; N to 1 Mo", "H*": "H to 4 Mo", "Mo(NH2)*": "Mo to 5 Mo and 1 N; N to 1 Mo", "HI*": "I to 2 Mo"}, "along_the_path": {"before": {"eV_against_the_top_on_the_structures_mesh": -1.73, "parting_Mo1–I2_Å": 2.94, "forming_I2–H6_Å": 3.46, "bonded": "Mo to 4 Mo and 1 N; I to 2 Mo; N to 1 Mo; H to 1 N"}, "top": {"eV_against_the_top_on_the_structures_mesh": 0.0, "parting_Mo1–I2_Å": 4.78, "forming_I2–H6_Å": 1.7, "bonded": "Mo to 4 Mo and 1 N; I to 1 Mo; N to 1 Mo; H to 1 N"}}, "at_the_top": {"bonds_to_the_slab_Å": {"Mo1–N(s)": [1.96], "Mo1–Mo(s)": [2.36, 2.53, 3.08, 3.37], "I2–Mo(s)": [2.93], "N3–Mo(s)": [2.2], "H6–N(s)": [1.25]}, "own_bonds_Å": {"Mo1–N3": 2.11, "N3–H4": 1.03, "N3–H5": 1.02, "I2–H6": 1.7}, "bader_charge_e": -0.01, "bader_charges_e": {"Mo1": 0.59, "I2": -0.38, "N3": -1.2, "H4": 0.35, "H5": 0.35, "H6": 0.27}, "work_function_eV": {"clean": 4.15, "with_it": 4.05}, "d_band_centre_of_the_bonded_atoms_when_clean_eV": -0.31, "largest_move_of_a_slab_atom_Å": 0.58, "wavenumbers_cm-1": "73i 25i 98 111 136 145 278 321 528 594 596 676 715 758 1267 1489 3315 3400", "structure_Å": "Mo1 0.00 0.00 1.48; I2 4.43 -1.29 2.69; N3 1.39 1.47 2.07; H4 2.33 1.17 2.34; H5 1.12 2.25 2.67; H6 5.19 -0.12 1.71; Mo(s) -2.15 1.79 -0.39; Mo(s) 0.92 -1.31 -0.26; N(s) -0.78 0.30 -0.29; Mo(s) -2.17 -1.36 -0.24; Mo(s) 1.03 1.69 -0.09; Mo(s) 4.01 -1.20 -0.20; N(s) 5.44 0.34 0.58"}}, "doubts": ["Some of these results are doubtful; see the notes after them."], "notes_on_the_results": {"doubts": ["Mo(NH2)I* had the program's warning on its electronic state: density in vacuum.", "The top had the program's warning on its electronic state: density in vacuum."]}, "run_times": ["a search for a fragment's poses with the learned potential PET-MAD (113 atoms): 595 s on 16 vCPUs (Intel Xeon).", "a search for a step's saddles with the learned potential PET-MAD (114 atoms): 3,630 s on 16 vCPUs (Intel Xeon).", "rev-vdW-DF2 search for a saddle and its ends in our DFT code, with the learned potential PET-MAD choosing the steps (114 atoms): 1,139 s on 16 vCPUs (AMD EPYC).", "rev-vdW-DF2 relaxation of a slab in our DFT code (108 atoms): 56 s on 16 vCPUs (AMD EPYC).", "rev-vdW-DF2 single point on a slab in our DFT code, with a search for lower electronic states, 3 runs (108 to 114 atoms): 35 to 473 s each on 16 vCPUs (AMD EPYC, Intel Xeon).", "r²SCAN+rVV10 single point on a slab in our DFT code, with a search for lower electronic states, 2 runs (108 to 114 atoms): 254 to 332 s each on 16 vCPUs (AMD EPYC, Intel Xeon).", "optB88-vdW single point on a slab in our DFT code, with a search for lower electronic states, 2 runs (108 to 114 atoms): 247 s each on 16 vCPUs (Intel Xeon).", "RPBE single point on a slab in our DFT code, with a search for lower electronic states, 2 runs (108 to 114 atoms): 66 to 180 s each on 16 vCPUs (Intel Xeon).", "rev-vdW-DF2 force constants of an adsorbate by finite differences in our DFT code (114 atoms): 1,267 s on 16 vCPUs (Intel Xeon)."]}